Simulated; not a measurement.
{"formula": "Ti2PdAl8", "space_group": "P4/mmm", "property": "electric field gradients and quadrupole couplings", "method": {"name": "r²SCAN", "program": "our DFT code", "known_error": "In our tests on 74 crystals, 83 quadrupole couplings of various elements lay typically 10% from the measured ones, and within 25% four times in five, though small ones can be far off."}, "notes": ["The gradients are for atoms at rest. Vzz is the tensor's principal value of largest size. A coupling is the size of eQVzz/h, for the isotope's tabulated quadrupole moment Q (Stone, IAEA, INDC(NDS)-0833, 2021). A site's number counts its element's sites in the structure's order.", "The gradient at Pd is what is left of large parts that cancel. In our repeats of gradients over 0.3 × 10²¹ V/m² that passed our other checks, our DFT code's and VASP's sizes differed by over a quarter at 3 of 36 sites of Pd and 12 of 55 of Pt."], "caution": "Some of these results are doubtful; see the notes after them.", "values": {"sites": {"Ti": {"Vzz_1e21_V_per_m2": -0.67, "asymmetry": 0.0, "isotope": "49Ti", "quadrupole_coupling_size_MHz": 4.02, "highest_NQR_line_MHz": 0.86}, "Pd": {"Vzz_1e21_V_per_m2": 4.46, "asymmetry": 0.0, "isotope": "105Pd", "quadrupole_coupling_size_MHz": 71.1, "highest_NQR_line_MHz": 21.3}, "Al1": {"Vzz_1e21_V_per_m2": 2.23, "asymmetry": 0.13, "Vzz_axis": "at right angles to c", "isotope": "27Al", "quadrupole_coupling_size_MHz": 7.89, "highest_NQR_line_MHz": 2.36}, "Al2": {"Vzz_1e21_V_per_m2": 1.07, "asymmetry": 0.0, "Vzz_axis": "along c", "isotope": "27Al", "quadrupole_coupling_size_MHz": 3.79, "highest_NQR_line_MHz": 1.14}, "Al3": {"Vzz_1e21_V_per_m2": 2.63, "asymmetry": 0.63, "Vzz_axis": "at right angles to c", "isotope": "27Al", "quadrupole_coupling_size_MHz": 9.32, "highest_NQR_line_MHz": 2.62}}}, "structure": {"cell": {"a": 4.067, "c": 10.622}, "sites": [["Ti", "2g", 0, 0, 0.3211], ["Pd", "1a", 0, 0, 0], ["Al", "2e", 0, 0.5, 0.5], ["Al", "2h", 0.5, 0.5, 0.3143], ["Al", "4i", 0, 0.5, 0.1379]], "relaxed_in": "r²SCAN", "starting_structure": "a calculated one from the Alexandria database"}, "ground_state": {"method": "r²SCAN", "program": "our DFT code", "energy_above_hull_meV_per_atom": 59, "magnetic_order": "none"}, "notes_on_the_results": {"notes": ["By Löwdin's projections, Al1's p orbital along the axis of Vzz holds 0.65 electrons, and the two across it 0.80 each on average; Al2's p orbital along the axis of Vzz holds 0.71 electrons, and the two across it 0.80 each on average; Al3's p orbital along the axis of Vzz holds 0.62 electrons, and the two across it 0.80 each on average. These counts move charge from anions to cations, so they compare only between sites with like neighbours, and to about 0.03 electron. In our tests an imbalance of under 0.2 electron followed the gradient poorly.", "At Ti and Pd, a coarser mesh of k-points may change the gradient by up to a quarter, or by 0.04 × 10²¹ V/m² where it is small."]}, "run_times": {"this_property": ["Our DFT code, r²SCAN single point with electric field gradients (11 atoms, 1,024 k-points): 6 s on 16 vCPUs (AMD EPYC).", "Our DFT code, r²SCAN single point with electric field gradients (11 atoms, 486 k-points): 10 s on 4 vCPUs (AMD EPYC).", "Our DFT code, r²SCAN single point (11 atoms, 486 k-points): 13 s on 4 vCPUs (AMD EPYC).", "Together these used 3.1 vCPU-minutes."]}}